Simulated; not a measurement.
{"formula": "PtTe2F", "space_group": "C2/m", "property": "phonon spectrum", "method": {"name": "harmonic phonons by finite displacements in r²SCAN+rVV10", "program": "The DFT code for the forces and phonopy 4.13 for the interpolation, with our own scripts for the force constants and sums", "known_error": "In our tests of r²SCAN on insulators without moments, the highest optical frequency at Γ, without any longitudinal shift, was typically 1.3% from the measured one (91 crystals) and the entropy at 298 K 1.2% (62), with nine in ten within about 6 and 4%, but one soft polar mode was 30% too low."}, "notes": ["The force constants are from frozen waves at 6 distinct wavevectors, on a superlattice that is at least 7 Å across.", "The LO–TO splitting is from Born charges and ε∞ found by perturbation theory with r²SCAN.", "The optical frequencies at Γ are without the shift of the longitudinal modes.", "The sums over the modes are given whether or not the crystal survives to each temperature, and leave out anharmonicity and thermal expansion.", "An instability between the calculated wavevectors could be missed, as could a weak one to a uniform strain.", "The Debye temperature is that of a Debye spectrum with the same mean frequency, and can lie far from the usual one, which rests on the sound waves.", "The dispersion's lines are in the reciprocal axes of the conventional cell, and run from Γ up to the wave that doubles the primitive cell. A point with * is interpolated, which is least sure for the lowest branches, and can make a real mode imaginary. At ζ = 0 the longitudinal modes have their shift for that direction. On a superlattice under 10 Å across, a low mode with * can be off by half or more, as one was in our test of HfVGe. Here the interpolation may well make the lowest modes too soft.", "Wavevectors q are in the reciprocal axes of the conventional cell.", "The values leave out spin–orbit coupling.", "The remaining notes are on the crystal's structure and ground state.", "The ground state's two gaps alone don't show whether spin–orbit coupling has inverted the bands.", "Without spin–orbit coupling, a narrow gap in r²SCAN+rVV10 of a compound of Sb, Te, Hg or Tl can be too wide as well as too narrow.", "With spin–orbit coupling a gap in r²SCAN+rVV10 is usually too narrow, unless the bands are inverted, so it needn't be nearer the real one than the gap without."], "caution": "Some of these results are doubtful; see the notes after them.", "values": {"has_imaginary_modes": false, "highest_frequency_cm-1": 420, "optical_frequencies_at_gamma_cm-1": [43, 46, 102, 105, 120, 123, 131, 136, 142, 154, 154, 157, 162, 165, 175, 182, 186, 191, 196, 343, 383], "highest_longitudinal_frequency_at_gamma_cm-1": 420, "frequencies_at_zone_boundary_cm-1": {"q = (1, 0, 0)": [10, 25, 29, 55, 61, 85, 114, 119, 122, 123, 135, 138, 157, 160, 161, 162, 175, 183, 186, 187, 191, 191, 386, 403], "q = (1, 0, 1/2)": [11, 32, 49, 56, 64, 74, 102, 120, 123, 132, 136, 149, 152, 158, 162, 166, 173, 183, 184, 184, 184, 199, 346, 393], "q = (0, 0, 1/2)": [18, 30, 31, 33, 60, 79, 107, 115, 134, 136, 142, 143, 145, 148, 154, 159, 172, 175, 178, 184, 190, 202, 386, 386], "q = (1/2, 1/2, 0)": [58, 58, 85, 93, 102, 108, 109, 112, 114, 132, 134, 138, 148, 148, 157, 166, 169, 174, 178, 180, 183, 196, 359, 372], "q = (1/2, 1/2, 1/2)": [65, 74, 78, 80, 92, 105, 115, 116, 122, 124, 130, 147, 151, 153, 154, 165, 170, 176, 176, 182, 185, 196, 362, 370]}, "dispersion_cm-1": {"(ζ, 0, 0)": {"ζ = 0": [0, 0, 0, 44, 46, 102, 113, 120, 123, 131, 136, 142, 154, 154, 160, 162, 166, 175, 182, 186, 191, 196, 383, 409], "ζ = 1/4*": [2, 11, 14, 45, 47, 100, 114, 119, 123, 129, 135, 145, 152, 155, 159, 162, 167, 178, 182, 186, 191, 196, 383, 408], "ζ = 1/2*": [5, 19, 24, 50, 50, 94, 115, 119, 124, 124, 135, 146, 151, 157, 160, 162, 171, 181, 184, 187, 189, 195, 384, 406], "ζ = 3/4*": [9, 24, 28, 53, 57, 88, 114, 121, 121, 123, 135, 140, 156, 159, 161, 162, 174, 182, 187, 188, 188, 194, 386, 404], "ζ = 1": [10, 25, 29, 55, 61, 85, 114, 119, 122, 123, 135, 138, 157, 160, 161, 162, 175, 183, 186, 187, 191, 191, 386, 403]}, "(0, ζ, 0)": {"ζ = 0": [0, 0, 0, 43, 47, 102, 105, 120, 123, 131, 136, 151, 154, 154, 157, 162, 165, 175, 182, 186, 195, 196, 343, 383], "ζ = 1/4*": [14, 52, 66, 81, 93, 101, 103, 107, 122, 126, 137, 142, 151, 153, 157, 160, 171, 174, 180, 185, 190, 190, 343, 382], "ζ = 1/2*": [57, 59, 86, 96, 101, 108, 108, 109, 117, 131, 133, 141, 146, 152, 154, 165, 170, 173, 174, 183, 184, 196, 359, 372], "ζ = 3/4*": [25, 51, 65, 78, 88, 99, 106, 109, 125, 131, 138, 142, 149, 149, 159, 162, 172, 175, 180, 185, 191, 194, 361, 378], "ζ = 1": [10, 25, 29, 55, 61, 85, 114, 119, 122, 123, 135, 138, 157, 160, 161, 162, 175, 183, 186, 187, 191, 191, 386, 403]}, "(0, 0, ζ)": {"ζ = 0": [0, 0, 0, 43, 46, 102, 105, 123, 123, 131, 136, 142, 154, 154, 159, 162, 167, 175, 182, 186, 191, 200, 371, 383], "ζ = 1/8*": [0, 9, 20, 42, 45, 94, 111, 114, 132, 132, 136, 142, 153, 154, 159, 160, 167, 176, 181, 186, 191, 200, 372, 384], "ζ = 1/4*": [5, 17, 35, 42, 42, 87, 107, 116, 133, 136, 138, 142, 150, 154, 155, 160, 168, 176, 180, 185, 191, 201, 376, 386], "ζ = 3/8*": [13, 25, 33, 38, 54, 82, 105, 117, 134, 136, 142, 143, 146, 151, 154, 159, 171, 175, 179, 185, 190, 202, 382, 387], "ζ = 1/2": [18, 30, 31, 33, 60, 79, 107, 115, 134, 136, 142, 143, 145, 148, 154, 159, 172, 175, 178, 184, 190, 202, 386, 386]}}, "density_of_states": {"bin_width_cm-1": 25, "percent_of_modes": [2, 5, 8, 9, 13, 16, 19, 19, 0, 0, 0, 0, 0, 0, 4, 3, 0]}, "mean_frequency_cm-1": 150, "mean_frequency_by_element_cm-1": {"Pt": 121, "Te": 135, "F": 211}, "debye_temperature_of_the_mean_frequency_K": 288, "widest_gap_cm-1": 139, "branch_groups": [{"branches": 22, "range_cm-1": [0, 203], "kinetic_energy_percent": {"Te": 54, "Pt": 27, "F": 19}}, {"branches": 2, "range_cm-1": [342, 420], "kinetic_energy_percent": {"F": 89, "Te": 11}}], "zero_point_energy_meV_per_atom": 27.9, "vibrational_free_energy_meV_per_atom": {"50 K": 27, "100 K": 22, "200 K": 0, "298 K": -34, "600 K": -180, "1000 K": -434}, "vibrational_entropy_J_per_K_mol_atoms": {"50 K": 5.1, "100 K": 14.2, "200 K": 28.1, "298 K": 37.3, "600 K": 54.3, "1000 K": 66.9}, "isochoric_heat_capacity_J_per_K_mol_atoms": {"50 K": 8.8, "100 K": 17.2, "200 K": 22.3, "298 K": 23.6, "600 K": 24.6, "1000 K": 24.8}, "isochoric_specific_heat_at_298_K_J_per_g_K": 0.202, "mean_on_site_force_constant_N_per_m": {"Pt": 207, "Te": 159, "F": 62}, "rms_displacement_along_one_axis_at_298_K_Å": null, "rms_displacement_along_one_axis_at_0_K_Å": null, "rms_displacement_by_axis_at_298_K_Å": null}, "structure": {"cell": {"a": 13.099, "b": 3.953, "c": 7.164, "beta": 103.14}, "sites": [["Pt", "2a", 0, 0, 0], ["Pt", "2d", 0, 0.5, 0.5], ["Te", "4i", 0.1018, 0, 0.3736], ["Te", "4i", 0.3902, 0, 0.1065], ["F", "4i", 0.2744, 0, 0.8606]], "relaxed_in": "r²SCAN+rVV10", "starting_structure": "a calculated one from the Alexandria database"}, "ground_state": {"method": "r²SCAN+rVV10", "program": "dft", "energy_above_hull_meV_per_atom": 94, "magnetic_order": "none"}, "notes_on_the_results": {"notes": ["No mode is imaginary at the wavevectors that were calculated. Between them the interpolation dips to 3i cm⁻¹ in a few modes, which is probably its own error.", "The zone's boundary is listed only where a wave doubles the cell. The softest mode there has 53% of its kinetic energy on Te and 45% on Pt, and moves the atoms mostly along c.", "The displacements are unsettled and may be far off, and the sums at 50 to 200 K are less sure than the rest, since they rest on the longest waves, which the interpolation makes too soft."]}, "run_times": {"this_property": ["r²SCAN+rVV10 single point, 75 runs: from 10 s (8 atoms, 288 k-points) to 81 s (16 atoms, 144 k-points) on 16 vCPUs, summing to 47 min.", "r²SCAN DFPT permittivity and Born charges with their ground state (8 atoms, 225 k-points, 675-point k-mesh for the density and further k-points of its own for the field's response): 3.7 min on 16 vCPUs (Intel Xeon).", "phonopy, phonon spectrum and thermal properties from given force constants (8 atoms): 2 s on 4 vCPUs (AMD EPYC).", "phonopy, phonon density of states from given force constants (8 atoms): 2 s on 4 vCPUs (AMD EPYC).", "phonopy, phonon dispersion from given force constants (8 atoms): 2 s on 4 vCPUs (AMD EPYC).", "Together these used 14 vCPU-hours."]}}